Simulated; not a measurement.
{"subject": "a clean grain boundary", "material": "W (bcc)", "boundary": "Σ13 (320)[001] symmetric tilt boundary", "method": "Plane-wave PAW DFT in our DFT code, at 0 K, without vibrations or spin–orbit coupling. The cell is a periodic bicrystal of 62 atoms, with two equivalent boundaries about 14 Å apart. r²SCAN relaxed its atoms (to 0.01 eV/Å, from a shaken start in place of the program's test for saddles) and its third vector, with the other two held at r²SCAN's bulk lattice. The boundary's energy is the bicrystal's excess over the perfect crystal, on the same k-points in the plane. The work of separation is the energy to part one boundary into two faces in the same repeat, so it has no plastic work and no larger reconstruction. The faces are as the cut leaves them, and may keep part of the boundary. r²SCAN relaxed the faces on a coarser mesh, and their energy is on the bicrystal's. The values in PBEsol and RPBE are single points on r²SCAN's structures, scaled evenly to each method's own bulk volume. The bicrystal's mesh has 96 k-points, a Gaussian smearing of 0.15 eV is extrapolated to none, and the smooth cutoff's middle is 450 eV in r²SCAN, 450 eV in PBEsol and 450 eV in RPBE. The search for lower electronic states was on for these energies.", "search": "Potentials only proposed the structures. 2,647 trials, many with annealing, varied the grains' slide and the boundary's number of atoms, in repeats of up to 2 coincidence cells. Most ran on the learned potential NEP89, and the learned potential PET-MAD ranked the best. The first two searches, which were independent, ended on the same energy. r²SCAN relaxed 4 candidates, and this is the lowest that ended soundly, or the simplest within 0.003 J/m² plus 0.7% of it. The cut is the weakest that the potential found among 41 flat and wavy ones.", "lab_check": "This sort missed its lab check, of clean boundaries in metals. The median of three of our higher-energy boundaries stood for a polycrystal. The energies were measured hot, and ours are at 0 K. Works of separation are unchecked.", "our_tests": "These are of samples from all our crystals. Of 62 boundaries searched again, about three times as long and from other seeds, 4 fell by 3 to 5% in energy and no other by over 1%. In 30, grains 1.7 times as thick changed the energy by 1.3% on average (at most 6.5%), and the excess volume by 0.03 Å (10% of its mean). Relaxing 13 again, with no symmetry and the program's own tolerances and test for saddles, left 12 within 0.5%, while one grain of the other transformed. On six, VASP's r²SCAN was within 3% of our DFT code's in the work of separation, and in the energy within 4%, or 0.003 J/m² for a twin of 0.02.", "geometry": {"relation": "The upper grain is the lower one turned by 180° about the boundary's normal.", "disorientation_deg": 22.6, "lower_grain's_directions": {"x": "[001]", "y": "[2-30]"}, "r²SCAN_lattice_constants_A": [3.169, 3.169, 3.169], "in_series": ["symmetric tilt about [001], at 67.4° (the tilt angle, which is 0° on (100))"]}, "boundary_energy_J_m2": {"r²SCAN": 2.547, "PBEsol": 2.433, "RPBE": 2.276}, "work_of_separation_J_m2": {"r²SCAN": 5.23, "PBEsol": 5.4, "RPBE": 4.53}, "agreement": "The methods agree on the sign of the boundary's energy, and span 11% of r²SCAN's value. The methods agree on the sign of the work of separation, and span 17% of r²SCAN's value.", "r²SCAN_form": {"about": "A bond joins atoms within 3.83 Å. An atom is disturbed if its nearest shells, of twelve or more atoms, lie, as a root mean square, over a tenth of the shortest bond from their places in either grain. A hole's radius is the distance from its middle to the nearest nucleus. Counts are for one boundary.", "excess_volume_A3_per_A2": 0.25, "repeat_in_coincidence_cells": 1, "repeat's_area_A2": 36.2, "the_boundary's_plane_is": "no mirror or glide plane", "disturbed_atoms_per_nm2": 24.9, "net_bonds_missing_per_nm2": 5.5, "bonds_cut_in_separation_per_nm2": 55.2, "shortest_distances_A": {"bicrystal": {"W–W": 2.48}, "bulk": {"W–W": 2.74}}, "roomiest_hole's_radius_A": {"bicrystal": 2.07, "bulk": 1.77}}, "r²SCAN_sites": {"about": "The 11 most disturbed of the boundary's unlike sites, and then the bulk's.", "columns": ["element", "height_over_the_boundary_A", "in_each_repeat", "bonds", "shortest_bond_A", "mean_bond_A", "voronoi_volume_A3", "bader_charge_e"], "rows": [["W", 0.0, 1, 12, 2.51, 2.85, 15.8, -0.05], ["W", 0.0, 1, 16, 2.74, 3.16, 18.5, 0.1], ["W", 1.1, 2, 13, 2.48, 2.94, 16.2, -0.07], ["W", 0.0, 1, 14, 2.69, 2.96, 16.4, -0.03], ["W", 1.36, 2, 14, 2.67, 3.01, 17.6, 0.07], ["W", 2.08, 2, 13, 2.51, 2.88, 15.5, -0.05], ["W", 2.29, 2, 14, 2.65, 2.94, 16.2, 0.0], ["W", 2.61, 2, 14, 2.65, 2.99, 17.1, 0.03], ["W", 3.22, 2, 14, 2.57, 2.96, 15.8, -0.03], ["W", 3.65, 2, 14, 2.71, 2.93, 16.1, 0.02], ["W", 4.15, 2, 14, 2.6, 2.93, 15.7, -0.01], ["W", "bulk", null, 14, 2.74, 2.93, 15.9, 0.0]]}, "r²SCAN_other_forms": [{"repeat_in_coincidence_cells": 1, "boundary_energy_J_m2": 2.712, "excess_volume_A3_per_A2": 0.28}, {"repeat_in_coincidence_cells": 2, "boundary_energy_J_m2": 2.733, "excess_volume_A3_per_A2": 0.29}], "r²SCAN_structure": {"about": "The relaxed bicrystal, in Cartesian Å. One boundary lies at z = 13.87, and the other at about 0.", "cell": [[3.169, 0.0, 0.0], [0.0, 11.426, 0.0], [0.0, 0.0, 27.746]], "atoms": ["W 0.79 7.97 0.00", "W 2.38 5.73 0.00", "W 0.79 3.51 0.00", "W 2.95 10.28 1.10", "W 1.29 1.04 1.36", "W 2.58 3.28 2.08", "W 0.98 5.54 2.29", "W 2.63 7.69 2.61", "W 1.17 9.86 3.22", "W 2.74 0.65 3.65", "W 1.07 2.85 4.15", "W 2.64 5.09 4.53", "W 1.08 7.25 4.91", "W 2.69 9.44 5.38", "W 1.11 0.22 5.84", "W 2.68 2.42 6.32", "W 1.08 4.62 6.73", "W 2.66 6.81 7.14", "W 1.10 9.00 7.56", "W 2.70 11.21 8.03", "W 1.11 1.99 8.49", "W 2.66 4.17 8.96", "W 1.05 6.34 9.34", "W 2.66 8.57 9.72", "W 1.16 10.77 10.22", "W 2.76 1.56 10.65", "W 1.05 3.73 11.26", "W 2.56 5.89 11.58", "W 0.99 8.15 11.80", "W 2.88 10.39 12.51", "W 1.36 1.15 12.77", "W 2.38 3.46 13.87", "W 0.79 5.69 13.87", "W 2.38 7.92 13.87", "W 0.22 1.15 14.97", "W 1.87 10.39 15.23", "W 0.59 8.15 15.95", "W 2.19 5.89 16.16", "W 0.53 3.73 16.48", "W 2.00 1.56 17.09", "W 0.43 10.77 17.53", "W 2.10 8.57 18.02", "W 0.53 6.34 18.40", "W 2.09 4.17 18.78", "W 0.47 1.99 19.25", "W 2.05 11.21 19.71", "W 0.49 9.00 20.19", "W 2.09 6.81 20.61", "W 0.51 4.62 21.01", "W 2.07 2.42 21.43", "W 0.47 0.22 21.90", "W 2.06 9.44 22.37", "W 0.51 7.25 22.84", "W 2.12 5.09 23.22", "W 0.51 2.85 23.59", "W 2.01 0.65 24.09", "W 0.41 9.86 24.53", "W 2.12 7.69 25.14", "W 0.61 5.54 25.45", "W 2.18 3.28 25.67", "W 0.29 1.04 26.39", "W 1.81 10.28 26.64"]}, "run_times": ["search for the boundary's low forms, on the learned potential NEP89 (in LAMMPS) and the learned potential PET-MAD, 2 runs: 392 to 792 s each on 16 vCPUs (AMD EPYC).", "r²SCAN relaxation of the bulk, in our DFT code (1 atoms): 18 s on 16 vCPUs (AMD EPYC).", "r²SCAN relaxation of one form of the boundary, with single points of it and of the perfect crystal, in our DFT code, 4 runs (60 to 116 atoms): 192 to 574 s each on 16 vCPUs (AMD EPYC, Intel Xeon).", "r²SCAN single points of the bicrystal and the perfect crystal, in our DFT code, 2 runs (62 atoms): 941 to 1,116 s each on 16 vCPUs (AMD EPYC).", "search for the weakest cut, on the learned potential PET-MAD (62 atoms): 59 s on 16 vCPUs (AMD EPYC).", "r²SCAN relaxation and single point of the cleaved cell, in our DFT code (62 atoms): 683 s on 16 vCPUs (AMD EPYC).", "PBEsol relaxation of the bulk, in our DFT code (1 atoms): 13 s on 16 vCPUs (AMD EPYC).", "PBEsol single points of the bicrystal and the perfect crystal, in our DFT code (62 atoms): 431 s on 16 vCPUs (AMD EPYC).", "PBEsol single point of the cleaved cell, in our DFT code (62 atoms): 1,090 s on 16 vCPUs (Intel Xeon).", "RPBE relaxation of the bulk, in our DFT code (1 atoms): 14 s on 16 vCPUs (AMD EPYC).", "RPBE single points of the bicrystal and the perfect crystal, in our DFT code (62 atoms): 437 s on 16 vCPUs (AMD EPYC).", "RPBE single point of the cleaved cell, in our DFT code (62 atoms): 406 s on 16 vCPUs (AMD EPYC).", "r²SCAN single points of the bicrystal and the perfect crystal, in our DFT code (116 atoms): 582 s on 32 vCPUs (AMD EPYC)."]}